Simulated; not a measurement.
{"series": "N(CH3)2* + N2H4* → HN(CH3)2* + NH2NH*, on the clean faces of conductors", "what_changes": "the face", "about": "These values are gathered from the members' own records, and the series may have further members that aren't given here. A pair of members is compared in the methods that have both. The methods disagree on it if two put it in opposite orders, each by more than any stated margin, and it's otherwise too close to tell if one is within that margin. Signs are counted likewise. A percentage is null where the mean size is within the margin. Agreement between methods doesn't show that they're right.", "quantities": [{"quantity": "the reaction's energy, in eV", "methods_and_checks": ["Plane-wave PAW DFT. rev-vdW-DF2 made the structures and vibrations, from starts that learned potentials proposed, and r²SCAN+rVV10, optB88-vdW and RPBE are single points on those structures. optB88-vdW is close kin to rev-vdW-DF2, so their agreement shows little, and RPBE has no dispersion, so it binds large fragments too weakly. A star marks what is adsorbed. Each fragment is alone in its cell on a clean face, where a film that grows is crowded and rough. Energies are electronic, with no zero-point energy unless they say so. Against 9 binding energies of H, O and small molecules on Ru, Rh and Ir, derived from measurements, the mean absolute error was 0.33 eV (29% of the mean size) in rev-vdW-DF2, 0.49 (43%) in r²SCAN+rVV10, 0.33 (29%) in optB88-vdW and 0.29 (25%) in RPBE. In rev-vdW-DF2, all of them were too strong. RPBE's error is mostly that of NH₃ and two alkanes, which it binds too weakly or not at all. In rev-vdW-DF2, 7 differences between them of over 0.2 eV (0.61 on average) were 25% off, and 100% had the right sign. So rev-vdW-DF2 missed our pass mark (0.2 eV and 25%, with differences under 50% off and 85% right in sign). Trends between faces are barely tested. No measured case had a halogen, a precursor or a large ligand, or was on Mo or a compound."], "members": [{"member": "HfN(100)", "rev-vdW-DF2": -0.27, "r²SCAN+rVV10": -0.3, "optB88-vdW": -0.29, "RPBE": -0.22}, {"member": "Mo(110)", "rev-vdW-DF2": -0.5, "r²SCAN+rVV10": -0.52, "optB88-vdW": -0.53, "RPBE": -0.64}, {"member": "Mo(111)", "rev-vdW-DF2": -0.54, "r²SCAN+rVV10": -0.51, "optB88-vdW": -0.57, "RPBE": -0.8}, {"member": "Mo(321)", "rev-vdW-DF2": 0.07, "r²SCAN+rVV10": 0.1, "optB88-vdW": 0.06, "RPBE": 0.06}, {"member": "TiN(100)", "rev-vdW-DF2": -0.26, "r²SCAN+rVV10": -0.29, "optB88-vdW": -0.27, "RPBE": -0.25}, {"member": "W(110)", "rev-vdW-DF2": -0.6, "r²SCAN+rVV10": -0.62, "optB88-vdW": -0.62, "RPBE": -0.73}, {"member": "β-Mo₂N(001)", "rev-vdW-DF2": -0.59, "r²SCAN+rVV10": -0.6, "optB88-vdW": -0.62, "RPBE": -0.66}, {"member": "ε-TaN(10-11)", "rev-vdW-DF2": -0.6, "r²SCAN+rVV10": -0.6, "optB88-vdW": -0.58, "RPBE": -0.54}], "agreement": {"margin": 0.05, "all methods but RPBE": {"on_each_member's_sign": {"agree": 8, "disagree": 0}, "on_each_pair's_order": {"agree": 19, "disagree": 0, "too_close_to_tell": 9}}, "all methods": {"on_each_member's_sign": {"agree": 8, "disagree": 0}, "on_each_pair's_order": {"agree": 18, "disagree": 4, "too_close_to_tell": 6}}, "r²SCAN+rVV10 against rev-vdW-DF2": {"on_each_member's_sign": {"agree": 8, "disagree": 0}, "on_each_pair's_order": {"agree": 22, "disagree": 0, "too_close_to_tell": 6}, "mean_difference": -0.00625, "mean_absolute_difference_as_percent_of_the_mean_size": 5.0, "mean_absolute_difference_in_changes_between_members_as_percent_of_their_mean_size": 10.7}, "optB88-vdW against rev-vdW-DF2": {"on_each_member's_sign": {"agree": 8, "disagree": 0}, "on_each_pair's_order": {"agree": 19, "disagree": 0, "too_close_to_tell": 9}, "mean_difference": -0.0162, "mean_absolute_difference_as_percent_of_the_mean_size": 5.0, "mean_absolute_difference_in_changes_between_members_as_percent_of_their_mean_size": 6.9}, "RPBE against rev-vdW-DF2": {"on_each_member's_sign": {"agree": 8, "disagree": 0}, "on_each_pair's_order": {"agree": 18, "disagree": 3, "too_close_to_tell": 7}, "mean_difference": -0.0613, "mean_absolute_difference_as_percent_of_the_mean_size": 21.3, "mean_absolute_difference_in_changes_between_members_as_percent_of_their_mean_size": 49.7}}}, {"quantity": "the barrier, as the rise from the reactants to the highest of them, the top and the products, in eV", "methods_and_checks": ["Plane-wave PAW DFT. rev-vdW-DF2 made the structures and vibrations, from starts that learned potentials proposed, and r²SCAN+rVV10, optB88-vdW and RPBE are single points on those structures. optB88-vdW is close kin to rev-vdW-DF2, so their agreement shows little, and RPBE has no dispersion, so it binds large fragments too weakly. A star marks what is adsorbed. Each fragment is alone in its cell on a clean face, where a film that grows is crowded and rough. Energies are electronic, with no zero-point energy unless they say so. Against 15 barriers of small molecules on Ru, Rh, Ir and NiAl, derived from measurements (three are those of functionals that match molecular beams, one of them RPBE), the mean absolute error was 0.41 eV (46% of the mean size) in rev-vdW-DF2, 0.50 (55%) in r²SCAN+rVV10, 0.35 (39%) in optB88-vdW and 0.16 (18%) in RPBE. On average rev-vdW-DF2 put the 7 from the gas 0.56 eV (77%) too low, the 5 splittings on the surface 0.29 eV (31%) too low and the 3 recombinations 0.28 eV (22%) too high. In rev-vdW-DF2, 29 differences between them of over 0.2 eV (0.87 on average) were 58% off, and 86% had the right sign. So rev-vdW-DF2 missed our pass mark (0.2 eV and 25%, with differences under 50% off and 85% right in sign). RPBE met it. Trends between faces are barely tested. No measured case had a halogen, a precursor or a large ligand, or was on Mo or a silicide."], "members": [{"member": "HfN(100)", "note": "The minimum just after the top lies 0.31 eV below the products apart, so the way back from there is that much higher. The minimum just before the top, with the reactants side by side, lies 0.36 eV below them apart, so the barrier from there is that much higher.", "rev-vdW-DF2": 0.0, "r²SCAN+rVV10": 0.0, "optB88-vdW": 0.0, "RPBE": 0.0}, {"member": "Mo(110)", "rev-vdW-DF2": 0.58, "r²SCAN+rVV10": 0.63, "optB88-vdW": 0.57, "RPBE": 0.57}, {"member": "Mo(111)", "rev-vdW-DF2": 0.35, "r²SCAN+rVV10": 0.41, "optB88-vdW": 0.32, "RPBE": 0.18}, {"member": "Mo(321)", "rev-vdW-DF2": 1.14, "r²SCAN+rVV10": 1.26, "optB88-vdW": 1.12, "RPBE": 1.39}, {"member": "TiN(100)", "note": "The minimum just after the top lies 0.35 eV below the products apart, so the way back from there is that much higher. The minimum just before the top, with the reactants side by side, lies 0.44 eV below them apart, so the barrier from there is that much higher.", "rev-vdW-DF2": 0.0, "r²SCAN+rVV10": 0.0, "optB88-vdW": 0.0, "RPBE": 0.0}, {"member": "W(110)", "rev-vdW-DF2": 0.53, "r²SCAN+rVV10": 0.61, "optB88-vdW": 0.49, "RPBE": 0.53}, {"member": "β-Mo₂N(001)", "note": "The minimum just before the top, with the reactants side by side, lies 0.20 eV below them apart, so the barrier from there is that much higher.", "rev-vdW-DF2": 0.0, "r²SCAN+rVV10": 0.0, "optB88-vdW": 0.0, "RPBE": 0.0}, {"member": "ε-TaN(10-11)", "rev-vdW-DF2": 0.34, "r²SCAN+rVV10": 0.39, "optB88-vdW": 0.35, "RPBE": 0.4}], "agreement": {"margin": 0.05, "all methods but RPBE": {"on_each_member's_sign": {"agree": 5, "disagree": 0, "too_close_to_tell": 3}, "on_each_pair's_order": {"agree": 23, "disagree": 0, "too_close_to_tell": 5}}, "all methods": {"on_each_member's_sign": {"agree": 5, "disagree": 0, "too_close_to_tell": 3}, "on_each_pair's_order": {"agree": 23, "disagree": 0, "too_close_to_tell": 5}}, "r²SCAN+rVV10 against rev-vdW-DF2": {"on_each_member's_sign": {"agree": 5, "disagree": 0, "too_close_to_tell": 3}, "on_each_pair's_order": {"agree": 23, "disagree": 0, "too_close_to_tell": 5}, "mean_difference": 0.045, "mean_absolute_difference_as_percent_of_the_mean_size": 12.2, "mean_absolute_difference_in_changes_between_members_as_percent_of_their_mean_size": 11.4}, "optB88-vdW against rev-vdW-DF2": {"on_each_member's_sign": {"agree": 5, "disagree": 0, "too_close_to_tell": 3}, "on_each_pair's_order": {"agree": 23, "disagree": 0, "too_close_to_tell": 5}, "mean_difference": -0.0112, "mean_absolute_difference_as_percent_of_the_mean_size": 3.7, "mean_absolute_difference_in_changes_between_members_as_percent_of_their_mean_size": 4.6}, "RPBE against rev-vdW-DF2": {"on_each_member's_sign": {"agree": 5, "disagree": 0, "too_close_to_tell": 3}, "on_each_pair's_order": {"agree": 23, "disagree": 0, "too_close_to_tell": 5}, "mean_difference": 0.0163, "mean_absolute_difference_as_percent_of_the_mean_size": 16.7, "mean_absolute_difference_in_changes_between_members_as_percent_of_their_mean_size": 26.4}}}]}